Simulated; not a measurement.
{"formula": "Sr2CoFeO6", "space_group": "I4/mmm", "property": "magnetic ground state among collinear orders", "method": {"name": "r²SCAN+U (U = 2.3 eV on Co and 2.5 eV on Fe)", "program": "dft", "known_error": "On oxides and halides with a U in our tests, it told rightly whether a magnet has a net moment or is an antiferromagnet in 158 of 184, missed measured ordered moments by 0.3 μB on average, and gave an order to 10 of 11 that really have none. Its competing phases and elements may have used any of our builds. Put on one zero, their energies agreed within 0.13 meV per atom in nine of ten, but about one magnetic run in fifty ended in another state."}, "notes": ["The moments are spins alone, and a site's is that within a sphere whose radius is about 0.4 of its atom's shortest bond.", "A label such as O2 counts that element's sites, in the structure's order.", "The polarisation is averaged over about 0.1 eV.", "Moments that are too large can reverse the polarisation's sign, as they do in iron.", "With a U, an order of the d orbitals can distort a crystal far more than it really does."], "caution": "Some of these results are doubtful; see the notes after them.", "values": {"magnetic_order": "ferromagnetic", "kind_of_order_is_decided_in_this_method": true, "net_moment_μB_per_formula_unit": 7.01, "magnetisation_T": 0.72, "site_moments_μB": {"Co": 2.5, "Fe": 3.28, "O2": 0.05, "O1": 0.19}, "spin_polarisation_at_fermi_level_percent": 64, "list_of_orders_from_another_structure_or_filling": [{"order": "parallel spins", "energy_meV_per_magnetic_atom": 0}, {"order": "spins opposed in 1/4 of the Co–Fe pairs at 3.82 Å, none at 3.87 Å and half of the Co–Co pairs at 5.39 Å", "energy_meV_per_magnetic_atom": 9.2}, {"order": "spins opposed in half of the Co–Fe pairs at 3.82 Å, none at 3.87 Å and all of the Co–Co pairs at 5.39 Å", "energy_meV_per_magnetic_atom": 55}, {"order": "Co opposed to Fe (spins opposed in all of the Co–Fe pairs at 3.82 Å, all at 3.87 Å and none of the Co–Co pairs at 5.39 Å)", "energy_meV_per_magnetic_atom": 303}]}, "measured": ["Measured on SrFe0.5Co0.5O3 (alloy, Pm-3m): saturation moment per atom 0.6 μB.", "Measured on SrFe0.5Co0.5O3 (alloy, Pm-3m): saturation moment per atom 0.604 μB."], "structure": {"cell": {"a": 5.492, "c": 7.559}, "sites": [["Sr", "4d", 0, 0.5, 0.25], ["Co", "2a", 0, 0, 0], ["Fe", "2b", 0, 0, 0.5], ["O", "4e", 0, 0, 0.2368], ["O", "8h", 0.2592, 0.2592, 0]], "relaxed_in": "r²SCAN+U (U = 2.3 eV on Co and 2.5 eV on Fe)", "starting_structure": "a calculated one from the Materials Project"}, "ground_state": {"method": "r²SCAN+U", "program": "dft", "energy_above_hull_meV_per_atom": 32}, "notes_on_the_results": {"notes": ["By their coarse meshes of k-points, the list's energies can be several meV off.", "The runs in the list of orders had another structure, spin state or filling of the orbitals than the ground state, so their energies don't measure the coupling of its spins.", "The crystal's relaxation began in space group Cm with 20 atoms in the primitive cell, and ended within 0.03 Å of the higher symmetry of space group I4/mmm.", "The pairs that O bridges at over 140° are Co–O–Fe at 3.78 Å (180°) and 3.88 Å (180°).", "This is the lowest state found from 18 collinear starts. The list's distances and energies, per Co or Fe atom, are from rougher runs with fewer k-points, on the structure to which parallel spins first relaxed. With the two compared states relaxed and with the full k-points, the best other state lies 18.2 meV per Co or Fe atom higher. The best other state turns over less often than the simplest orders do, as with two layers up and two down, or unevenly, as with one spin in four. Against parallel spins, the lowest of the simplest lies at +73 meV per Co or Fe atom with the full k-points. The list leaves out further states, from +86 up.", "Parallel spins gain 48 meV per Co or Fe atom by a distortion that changes the crystal's symmetry, to which an opposed order led, and the comparison allows for that.", "The electrons with a U may settle in several states, and this is the lowest that a search found in this cell. The orbitals with a U have less symmetry than the starting structure, and the atoms were free to follow.", "The minority spin has a gap of 0.65 eV, with the Fermi level within 0.05 eV of its lower edge.", "The crystal comes out as a metal with its U, which suits insulators: a U favours moments, and an order of charges or orbitals that would open a gap can be missed."]}}